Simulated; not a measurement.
{"formula": "TaMn2Fe5", "space_group": "I4/mmm", "property": "magnetocrystalline anisotropy and orbital moments", "method": {"name": "r²SCAN with spin–orbit coupling, in the projected form, by second variation, summed by tetrahedra, without the spins' canting", "program": "dft", "known_error": "On 20 ferromagnetic metals in our tests, given their measured structures and orders, it had the measured easy direction for 16 and the anisotropy constant within a factor of two for 10, but another order can reverse its sign. r²SCAN has no unique form for spins that can tilt. On 60 random magnets with small cells, in the DFT code but with smearing, older PAW data and coarser k-meshes, the spin–orbit part in its multicollinear form, which we trust less, differed from the projected form's by a median of 21%, and had the other sign for 6."}, "notes": ["With so heavy an element, second variation can be a third off a self-consistent result.", "The anisotropy is for 0 K, and includes the dipolar energy. We haven't tested the orbital moments against measurements.", "The remaining notes are on the crystal's structure and ground state.", "r²SCAN can give a metal moments that are too large, or that the real one lacks, and can choose the wrong order."], "values": {"anisotropy_constant_MJ_per_m3": 1.22, "anisotropy_energy_meV_per_magnetic_atom": 0.11, "easy_axis": "c", "direction_is_clear_of_the_k_point_error": true, "orbital_moments_μB": {"spins along c": {"Ta": -0.003, "Mn": 0.009, "Fe1": 0.08, "Fe2": 0.051}, "spins along a": {"Ta": -0.02, "Mn": 0.012, "Fe1": 0.064, "Fe2": 0.066}}}, "structure": {"cell": {"a": 3.551, "c": 16.446}, "sites": [["Ta", "2a", 0, 0, 0], ["Mn", "4e", 0, 0, 0.2532], ["Fe", "2b", 0, 0, 0.5], ["Fe", "8g", 0, 0.5, 0.1264]], "relaxed_in": "r²SCAN", "starting_structure": "a calculated one from the Alexandria database"}, "ground_state": {"method": "r²SCAN", "program": "dft", "energy_above_hull_meV_per_atom": null, "magnetic_order": "antiferromagnetic"}, "notes_on_the_results": {"notes": ["In the calculated order, spins are opposed in all of the Mn–Mn pairs at 2.51 Å and in all of the Fe2–Mn pairs at 2.66 Å. An element's sites are numbered as they come in the structure. The real crystal's pattern can be another.", "Spin–orbit coupling is added to the collinear state by second variation. In r²SCAN the spin moments within atomic spheres are Ta ±0.50, Mn ±3.44, Fe1 ±2.27, Fe2 ±2.65 μB. The magnetic atoms are taken to be those of Mn, Fe1 and Fe2.", "The easy axis is c. Spins at right angles to it, along a, cost 0.113 meV per magnetic atom more, so K = 1.22 MJ/m³, to within about 0.06 from the k-points and how they are summed.", "In meV per magnetic atom, the energy along a less that along c is made of +0.185 from spin–orbit coupling in second variation with smearing, −0.010 from removing the smearing and −0.063 from the dipolar fields between the atoms (without a sample's shape). Half the change in each element's spin–orbit energy is Ta +0.142, Mn −0.042, Fe +0.098. That splits what two elements cause together equally between them, and would add up to the first part if second order were exact.", "Orbital moments are means over a site's atoms, projected on orthogonalised (Löwdin) atomic orbitals, in second variation, and positive where parallel to the atom's spin.", "The dipolar part is summed over the spin density of the run without spin–orbit coupling. It leaves out each atom's field on itself, taking an atom to be all the points that lie nearest to it. With touching spheres as the atoms, it would be −0.062 meV per magnetic atom, in place of −0.063.", "In its projected form, r²SCAN sees the spin density only along the direction that is being tested, so a tilt of the spins away from that direction has no exchange field. Symmetry lets the spins cant when they lie along some of these directions. The projected form leaves out the energy of that canting, which can exceed the whole anisotropy, and reverse its sign.", "The finest k-mesh has 2,904 points. The directions' energies are summed on it by tetrahedra, which have no smearing but converge more slowly with the k-mesh. The density, the spin and orbital moments and the elements' shares have a Gaussian smearing of 0.1 eV. The PAW data and the cutoff, of 561 eV, are the defaults of the DFT code.", "The remaining notes are on the crystal's structure and ground state.", "The energy above the hull isn't given."]}, "run_times": {"this_property": ["r²SCAN single point (16 atoms, 363 k-points, spin-polarised): 36 s on 8 vCPUs (Intel Xeon).", "NumPy and SciPy, dipolar sum over the spin density: 7 s on 8 vCPUs (Intel Xeon).", "r²SCAN single point with force-theorem magnetic anisotropy, continued from the converged state (16 atoms, 363 k-points, 2,904-point k-mesh for the non-self-consistent bands, spin-polarised): 14 min on 8 vCPUs (Intel Xeon).", "Together these used 1.9 vCPU-hours."]}}